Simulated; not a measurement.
{"formula": "Cs2Rb2RhO4", "space_group": "C2/m", "property": "orbital make-up of the electronic states", "method": {"name": "r²SCAN, with Löwdin's projections of the states", "program": "our DFT code", "known_error": "In our tests on 61 crystals, our DFT code and VASP agreed within 0.05 eV on a centre and 1 point on a share nine times in ten, but another choice of orbitals often changes a share by 10 to 60% of itself, and typically moves a centre by 0.1 eV, or by 0.3 for an early metal's d and 0.7 for a metal's p."}, "notes": ["Our DFT code projects the states on free atoms' orbitals, made orthogonal by Löwdin's method, and our own script averages over energy, so counts and shares are approximate.", "A shell's centre is the mean energy of the middle 80% of its filled states, over all its element's atoms, and its marks are the means around their 10% and 90% points. Its count includes its share of the bonds, so a formally empty shell has one too.", "What a shell has below the lowest energy that is counted, as in the 2s bands of N, O and F, is left out, so its count can be short.", "Energies are from the valence-band top, and states are counted down to −12 eV, or −17 for Cs 5p and Rb 4p. A shell may have gaps between its marks, so its centre is a mean and needn't be a level. Weight in a distant band can pull a mark far out, and the centre too.", "The shares of the highest filled and the lowest empty state are means over any states that are degenerate with them. Those within 0.3 eV can differ, since a flatter band nearby can outweigh that state.", "The rest of the states lies in shells that aren't named, such as most elements' outer s, or in no orbital, as between the atoms. Most metals' empty p shells aren't projected on, so their neighbours' counts and shares take in part of that weight.", "The empty d shell of Cs isn't projected on, so the other atoms' shares take in part of that weight.", "These states are calculated without spin–orbit coupling, which would split Cs 5p and Rb 4p.", "The remaining notes are on the crystal's structure and ground state.", "r²SCAN can choose the wrong magnetic order, or give one to a crystal that really has none."], "caution": "The crystal's structure or ground state is in some doubt; see the notes after the results.", "values": {"filled_shells": {"Cs 5p": {"electrons_per_atom": 5.9, "centre_eV": -8.56, "lower_mark_eV": -9.2, "upper_mark_eV": -7.9}, "Rb 4p": {"electrons_per_atom": 5.9, "centre_eV": -10.81, "lower_mark_eV": -11.2, "upper_mark_eV": -10.4}, "Rh 4d": {"electrons_per_atom": 7.0, "centre_eV": -3.28, "lower_mark_eV": -5.1, "upper_mark_eV": -0.5}, "O 2p": {"electrons_per_atom": 5.1, "centre_eV": -1.98, "lower_mark_eV": -4.5, "upper_mark_eV": -0.5}}, "shares_within_0.3_eV_of_the_valence_band_top_percent": {"O 2p": 71, "Rh 4d": 24, "the rest": 5}, "shares_within_0.3_eV_of_the_conduction_band_bottom_percent": {"Rh 4d": 48, "O 2p": 46, "the rest": 7}, "shares_of_the_highest_filled_state_percent": {"O 2p": 62, "Rh 4d": 33, "the rest": 5}, "shares_of_the_lowest_empty_state_percent": {"Rh 4d": 47, "O 2p": 39, "the rest": 14}}, "structure": {"cell": {"a": 9.718, "b": 6.6, "c": 6.653, "beta": 104.42}, "sites": [["Cs", "4i", 0.1915, 0, 0.5905], ["Rb", "4i", 0.374, 0, 0.1306], ["Rh", "2a", 0, 0, 0], ["O", "8j", 0.0992, 0.2049, 0.1842]], "relaxed_in": "r²SCAN", "starting_structure": "a calculated one, made by putting other elements into a structure from the Materials Project or the Crystallography Open Database and relaxing it with the learned potential PET-OMat"}, "ground_state": {"method": "r²SCAN", "program": "our DFT code", "energy_above_hull_meV_per_atom": 3, "magnetic_order": "antiferromagnetic"}, "notes_on_the_results": {"notes": ["The highest energy at which Cs 5p holds most of the states is −7.95 eV, and the next band begins 2.65 eV above that. The highest energy at which Rb 4p holds most of the states is −10.35 eV, and the next band begins 1.05 eV above that.", "The remaining notes are on the crystal's structure and ground state.", "Without a U, the gap in r²SCAN of a compound with moments on an open d shell can be several times too narrow.", "The ground state leaves out spin–orbit coupling, which is strong on Rh, and can change or remove the moments, and with them the order and any gap."]}, "run_times": {"this_property": ["Our DFT code, r²SCAN single point with density of states (18 atoms, 48 k-points, 486-point k-mesh for the density of states, spin-polarised): 1.8 min on 16 vCPUs (Intel Xeon)."]}}